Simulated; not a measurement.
{"formula": "K6BaCl8", "space_group": "Fm-3m", "property": "relaxed structure and formation energy", "method": {"name": "r²SCAN+rVV10", "program": "dft"}, "notes": ["A learned potential took the relaxation's first steps, and DFT finished it. No distortion of lower symmetry was looked for, except any that an order of spins or orbitals brings, so the crystal may be unstable against one.", "The hull is built from a list of measured and predicted phases of these elements, in the same method. Most of those were relaxed by a learned potential and then loosely by DFT, which in a few left the potential's cell as it was.", "A label such as Cl1 counts that element's sites, in the structure's order.", "The formation energy is relative to bcc K, bcc Ba and Cl₂ molecules.", "Our list of phases has no other structure of this formula, so none was compared.", "The gap of a halide in r²SCAN+rVV10 is typically 25 to 35% too narrow, by our tests."], "structure": {"cell": {"a": 12.573}, "sites": [["K", "24d", 0, 0.25, 0.25], ["Ba", "4a", 0, 0, 0], ["Cl", "8c", 0.25, 0.25, 0.25], ["Cl", "24e", 0.2401, 0, 0]], "relaxed_in": "r²SCAN+rVV10", "before_relaxation": {"source": "a calculated one from the Alexandria database", "space_group": "Fm-3m", "cell": {"a": 12.873}, "sites": [["K", "24d", 0, 0.25, 0.25], ["Ba", "4a", 0, 0, 0], ["Cl", "8c", 0.25, 0.25, 0.25], ["Cl", "24e", 0.2368, 0, 0]]}}, "values": {"formation_energy_eV_per_atom": -2.386, "energy_above_hull_meV_per_atom": 50, "cohesive_energy_eV_per_atom": 3.6, "band_gap_eV": 5.87, "gap_is_direct": true, "least_direct_gap_eV": 5.87, "density_g_per_cm3": 2.19, "volume_Å3_per_atom": 33.13, "magnetic_order": "none", "dimensions_of_bonding": 3, "is_polar": false, "nearest_neighbours_Å": {"Ba–Cl": 3.02, "K–Cl": 3.14}, "neighbours": {"K": "6 Cl (2 at 3.14 and 4 at 3.15 Å) [KCl₆ octahedron, angles 85 to 95°]", "Ba": "6 Cl at 3.02 Å [BaCl₆ octahedron]", "Cl1": "6 K at 3.14 Å", "Cl2": "1 Ba at 3.02 Å and 4 K at 3.15 Å"}, "lowest_mixture_of_other_formulas": [{"formula": "KCl", "space_group": "Fm-3m", "share_of_atoms": 0.8, "formation_energy_eV_per_atom": -2.288, "structure_is_from": "the Materials Project"}, {"formula": "BaCl2", "space_group": "Pnma", "share_of_atoms": 0.2, "formation_energy_eV_per_atom": -3.03, "structure_is_from": "the Materials Project"}], "energy_above_that_mixture_meV_per_atom": 50}, "notes_on_the_results": {"notes": ["The relaxed crystal is itself among the listed phases, one from Alexandria.", "No moments survive from a start with parallel spins.", "The band gap is direct, at Γ. The valence bands are as high at a point near k = (0.4, 0.4, 0), to within 0.01 eV. Here k is in the reciprocal axes of the conventional cell."], "on_the_method": {"known_error": "On compounds with a large volume per atom in our tests, it missed measured formation enthalpies by 0.06 eV per atom and volumes by 1.7% on average. Its competing phases and elements may have used any of our builds. Put on one zero, their energies agreed within 0.13 meV per atom in nine of ten, but about one magnetic run in fifty ended in another state."}}, "run_times": {"relaxation_and_ground_state": ["The learned potential PET-MAD, first guess at the structure, which DFT may not use (15 atoms): 12 s on 4 vCPUs (AMD EPYC).", "r²SCAN+rVV10 single point, 2 runs (15 atoms): 15 s (5×5×5 k-mesh) and 18 s (16 k-points, spin-polarised) on 4 vCPUs (Intel Xeon).", "r²SCAN+rVV10 relaxation (15 atoms, 16 k-points, 5 steps): 15 s on 4 vCPUs (Intel Xeon).", "r²SCAN+rVV10 single point with band energies (15 atoms, 3×3×3 k-mesh, bands at 22 k-points): 9 s on 16 vCPUs (Intel Xeon).", "r²SCAN+rVV10 single point with band energies (15 atoms, 3×3×3 k-mesh, bands at 9 k-points): 20 s on 4 vCPUs (Intel Xeon).", "Together these used 7.7 vCPU-minutes."]}}